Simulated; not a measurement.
{"material": "amorphous SiZrO₄ on 4H-SiC", "family": "amorphous insulators on GaN and silicon carbide", "design": {"channel": "4H-SiC", "host": "Zr", "guest": "Si", "share": 0.5, "nitrogen": 0}, "what": "one periodic stack of amorphous SiZrO₄ and 4H-SiC(0001), with two interfaces", "formula": "Zr17C120H24O80Si137", "method": "Quenched from the melt with the learned potential PET-MAD, and partly relaxed in r²SCAN with the channel's inner planes held. The barriers use this stack's line-up, HSE06 edges for the channel, and dielectric-dependent PBE0 edges for the vibrating glass. The channel is two mirrored halves, whose backs are capped with hydrogen and face each other across a gap.", "check_against_measurements": {"summary": "Barriers for holes were compared with 18 photoemission values from three groups, mostly of simple oxides on GaN. A change of insulator within one group's values was 0.63 eV off, against 1.03 eV for predicting no change, but among the metal oxides alone it was hardly better than predicting no change. Barriers for electrons failed the same check (1.6 eV off, no better than no change), and oxynitrides, the interface's own dipole and the other properties are unchecked.", "properties": {"barrier for holes": {"bar": "missed, with an error in a change of 0.63 eV, where 0.5 was allowed and predicting no change gives 1.03", "least_change_taken_as_resolved": "0.65 eV"}}, "failed": {"barrier for electrons": "an error in a change of 1.63 eV, against a bar of 0.50 and 1.60 for predicting no change"}}, "known_limit": "Against 12 measured cases on GaN and SiC, ten of this method's conduction edges were within about 0.8 eV, as often high as low. MgO's was about 3 eV too low, and that of an oxide of Al and Ti 1.5 eV too high. So a change in the barrier for electrons between insulators was no better than predicting none.", "caveats": ["By our own rule, a cell is partly crystallised if its cations' strongest Bragg peak is over half a perfect crystal's. Glassy ones have 0.15 to 0.4 of it, and some lie between.", "The hybrid's gaps of these glasses can miss those of real films by about 2 eV either way. Silica's is 9.9 eV against a measured 8.9 (Afanas'ev and Stesmans, 2000), and MgO's barriers on GaN are 2.3 eV for holes and 0.1 for electrons, against a measured 1.2 and 2.8 (Supardan and colleagues, 2019)."], "against_photoemission": "This very pair wasn't compared. In the check's SiO₂ on 4H-SiC, the insulator's conduction edge over the channel's valence edge is 0.13 eV above one group's measured value, and the barrier for holes is 0.88 eV above one group's measured value. This design may miss by another amount.", "quench_ps": 13.8, "partly_crystallised": false, "strongest_bragg_peak_of_the_cations": 0.214, "barriers_ev": {"electrons": 0.745, "holes": 3.427}, "r2scan_gap_at_one_k_point_ev": 2.38, "largest_force_left_ev_angstrom": 0.073, "structure_from_learned_potential": {"lattice_angstrom": [[9.228, 5.328, 0.0], [-9.228, 5.328, 0.0], [0.0, 0.0, 45.242]], "sites_fractional": [["Si", 0.9995, 0.5043, 0.6056], ["Si", 0.1705, 0.8448, 0.6066], ["Si", 0.9988, 0.0016, 0.6047], ["Si", 0.1649, 0.3311, 0.606], ["Si", 0.33, 0.6627, 0.6076], ["Si", 0.3353, 0.1707, 0.6079], ["Si", 0.5003, 0.4966, 0.6079], ["Si", 0.6654, 0.8293, 0.605], ["Si", 0.4999, 0.9958, 0.606], ["Si", 0.6679, 0.3309, 0.6038], ["Si", 0.8369, 0.6671, 0.6065], ["Si", 0.8277, 0.1601, 0.6068], ["C", 0.167, 0.6713, 0.5933], ["C", 0.3369, 0.0048, 0.5925], ["C", 0.1676, 0.1675, 0.592], ["C", 0.3329, 0.498, 0.593], ["C", 0.4965, 0.8276, 0.5919], ["C", 0.5007, 0.3333, 0.5921], ["C", 0.6678, 0.6629, 0.5929], ["C", 0.8314, 0.9987, 0.5913], ["C", 0.6658, 0.1624, 0.5913], ["C", 0.8351, 0.5017, 0.5913], ["C", 0.0004, 0.8347, 0.592], ["C", 0.997, 0.3333, 0.5934], ["Si", 0.167, 0.668, 0.5507], ["Si", 0.3341, 0.0013, 0.5506], ["Si", 0.1674, 0.1672, 0.5503], ["Si", 0.3336, 0.4997, 0.5508], ["Si", 0.4988, 0.8319, 0.5504], ["Si", 0.4994, 0.3331, 0.5504], ["Si", 0.6667, 0.6654, 0.5507], ["Si", 0.8327, 0.0001, 0.55], ["Si", 0.6663, 0.1653, 0.55], ["Si", 0.8339, 0.5007, 0.5498], ["Si", 0.9999, 0.8334, 0.5502], ["Si", 0.9991, 0.3332, 0.5506], ["C", 0.1667, 0.5, 0.5363], ["C", 0.3333, 0.8333, 0.5363], ["C", 0.1667, 1.0, 0.5363], ["C", 0.3333, 0.3333, 0.5363], ["C", 0.5, 0.6667, 0.5363], ["C", 0.5, 0.1667, 0.5363], ["C", 0.6667, 0.5, 0.5363], ["C", 0.8333, 0.8333, 0.5363], ["C", 0.6667, 1.0, 0.5363], ["C", 0.8333, 0.3333, 0.5363], ["C", 0.0, 0.6667, 0.5363], ["C", 0.0, 0.1667, 0.5363], ["Si", 0.1667, 0.5, 0.4944], ["Si", 0.3333, 0.8333, 0.4944], ["Si", 0.1667, 1.0, 0.4944], ["Si", 0.3333, 0.3333, 0.4944], ["Si", 0.5, 0.6667, 0.4944], ["Si", 0.5, 0.1667, 0.4944], ["Si", 0.6667, 0.5, 0.4944], ["Si", 0.8333, 0.8333, 0.4944], ["Si", 0.6667, 1.0, 0.4944], ["Si", 0.8333, 0.3333, 0.4944], ["Si", 0.0, 0.6667, 0.4944], ["Si", 0.0, 0.1667, 0.4944], ["C", 0.1667, 0.6667, 0.4805], ["C", 0.3333, 0.0, 0.4805], ["C", 0.1667, 0.1667, 0.4805], ["C", 0.3333, 0.5, 0.4805], ["C", 0.5, 0.8333, 0.4805], ["C", 0.5, 0.3333, 0.4805], ["C", 0.6667, 0.6667, 0.4805], ["C", 0.8333, 0.0, 0.4805], ["C", 0.6667, 0.1667, 0.4805], ["C", 0.8333, 0.5, 0.4805], ["C", 0.0, 0.8333, 0.4805], ["C", 0.0, 0.3333, 0.4805], ["Si", 0.1667, 0.6667, 0.4388], ["Si", 0.3333, 0.0, 0.4388], ["Si", 0.1667, 0.1667, 0.4388], ["Si", 0.3333, 0.5, 0.4388], ["Si", 0.5, 0.8333, 0.4388], ["Si", 0.5, 0.3333, 0.4388], ["Si", 0.6667, 0.6667, 0.4388], ["Si", 0.8333, 0.0, 0.4388], ["Si", 0.6667, 0.1667, 0.4388], ["Si", 0.8333, 0.5, 0.4388], ["Si", 0.0, 0.8333, 0.4388], ["Si", 0.0, 0.3333, 0.4388], ["C", 1.0, 0.5, 0.425], ["C", 0.1667, 0.8333, 0.425], ["C", 0.0, 0.0, 0.425], ["C", 0.1667, 0.3333, 0.425], ["C", 0.3333, 0.6667, 0.425], ["C", 0.3333, 0.1667, 0.425], ["C", 0.5, 0.5, 0.425], ["C", 0.6667, 0.8333, 0.425], ["C", 0.5, 1.0, 0.425], ["C", 0.6667, 0.3333, 0.425], ["C", 0.8333, 0.6667, 0.425], ["C", 0.8333, 0.1667, 0.425], ["Si", 1.0, 0.5, 0.3831], ["Si", 0.1667, 0.8333, 0.3831], ["Si", 0.0, 0.0, 0.3831], ["Si", 0.1667, 0.3333, 0.3831], ["Si", 0.3333, 0.6667, 0.3831], ["Si", 0.3333, 0.1667, 0.3831], ["Si", 0.5, 0.5, 0.3831], ["Si", 0.6667, 0.8333, 0.3831], ["Si", 0.5, 1.0, 0.3831], ["Si", 0.6667, 0.3333, 0.3831], ["Si", 0.8333, 0.6667, 0.3831], ["Si", 0.8333, 0.1667, 0.3831], ["C", 0.1667, 0.6667, 0.3692], ["C", 0.3333, 0.0, 0.3692], ["C", 0.1667, 0.1667, 0.3692], ["C", 0.3333, 0.5, 0.3692], ["C", 0.5, 0.8333, 0.3692], ["C", 0.5, 0.3333, 0.3692], ["C", 0.6667, 0.6667, 0.3692], ["C", 0.8333, 0.0, 0.3692], ["C", 0.6667, 0.1667, 0.3692], ["C", 0.8333, 0.5, 0.3692], ["C", 0.0, 0.8333, 0.3692], ["C", 0.0, 0.3333, 0.3692], ["H", 0.1667, 0.6667, 0.3455], ["H", 0.3333, 0.0, 0.3455], ["H", 0.1667, 0.1667, 0.3455], ["H", 0.3333, 0.5, 0.3455], ["H", 0.5, 0.8333, 0.3455], ["H", 0.5, 0.3333, 0.3455], ["H", 0.6667, 0.6667, 0.3455], ["H", 0.8333, 0.0, 0.3455], ["H", 0.6667, 0.1667, 0.3455], ["H", 0.8333, 0.5, 0.3455], ["H", 0.0, 0.8333, 0.3455], ["H", 0.0, 0.3333, 0.3455], ["Si", 0.9987, 0.5023, 0.0011], ["Si", 0.1693, 0.8398, 0.9979], ["Si", 0.0007, 0.9978, 0.998], ["Si", 0.1654, 0.3293, 0.0007], ["Si", 0.327, 0.6619, 0.0012], ["Si", 0.3349, 0.1679, 0.0001], ["Si", 0.4982, 0.5084, 0.9991], ["Si", 0.6701, 0.8379, 0.0003], ["Si", 0.499, 0.9995, 0.9997], ["Si", 0.6648, 0.3363, 0.0014], ["Si", 0.8329, 0.6678, 0.9996], ["Si", 0.8316, 0.1718, 0.0001], ["C", 0.1647, 0.6701, 0.0133], ["C", 0.3353, 0.0015, 0.0139], ["C", 0.1651, 0.1631, 0.0137], ["C", 0.3302, 0.4977, 0.0148], ["C", 0.4989, 0.8318, 0.0133], ["C", 0.4995, 0.3396, 0.0128], ["C", 0.6673, 0.6699, 0.0136], ["C", 0.8368, 0.0056, 0.0128], ["C", 0.6642, 0.1674, 0.0143], ["C", 0.8322, 0.502, 0.0147], ["C", 0.0002, 0.8338, 0.0132], ["C", 0.0001, 0.3349, 0.014], ["Si", 0.1661, 0.6678, 0.0554], ["Si", 0.3335, 0.0, 0.0554], ["Si", 0.1659, 0.1653, 0.0554], ["Si", 0.333, 0.4993, 0.056], ["Si", 0.4998, 0.8331, 0.0554], ["Si", 0.4998, 0.3348, 0.0553], ["Si", 0.6667, 0.6671, 0.0554], ["Si", 0.8345, 0.0013, 0.0552], ["Si", 0.666, 0.1665, 0.0558], ["Si", 0.8333, 0.5008, 0.056], ["Si", 0.0004, 0.8337, 0.055], ["Si", 1.0, 0.3334, 0.0558], ["C", 0.1667, 0.5, 0.0694], ["C", 0.3333, 0.8333, 0.0694], ["C", 0.1667, 1.0, 0.0694], ["C", 0.3333, 0.3333, 0.0694], ["C", 0.5, 0.6667, 0.0694], ["C", 0.5, 0.1667, 0.0694], ["C", 0.6667, 0.5, 0.0694], ["C", 0.8333, 0.8333, 0.0694], ["C", 0.6667, 1.0, 0.0694], ["C", 0.8333, 0.3333, 0.0694], ["C", 0.0, 0.6667, 0.0694], ["C", 0.0, 0.1667, 0.0694], ["Si", 0.1667, 0.5, 0.1113], ["Si", 0.3333, 0.8333, 0.1113], ["Si", 0.1667, 1.0, 0.1113], ["Si", 0.3333, 0.3333, 0.1113], ["Si", 0.5, 0.6667, 0.1113], ["Si", 0.5, 0.1667, 0.1113], ["Si", 0.6667, 0.5, 0.1113], ["Si", 0.8333, 0.8333, 0.1113], ["Si", 0.6667, 1.0, 0.1113], ["Si", 0.8333, 0.3333, 0.1113], ["Si", 0.0, 0.6667, 0.1113], ["Si", 0.0, 0.1667, 0.1113], ["C", 0.1667, 0.6667, 0.1252], ["C", 0.3333, 0.0, 0.1252], ["C", 0.1667, 0.1667, 0.1252], ["C", 0.3333, 0.5, 0.1252], ["C", 0.5, 0.8333, 0.1252], ["C", 0.5, 0.3333, 0.1252], ["C", 0.6667, 0.6667, 0.1252], ["C", 0.8333, 0.0, 0.1252], ["C", 0.6667, 0.1667, 0.1252], ["C", 0.8333, 0.5, 0.1252], ["C", 0.0, 0.8333, 0.1252], ["C", 0.0, 0.3333, 0.1252], ["Si", 0.1667, 0.6667, 0.167], ["Si", 0.3333, 0.0, 0.167], ["Si", 0.1667, 0.1667, 0.167], ["Si", 0.3333, 0.5, 0.167], ["Si", 0.5, 0.8333, 0.167], ["Si", 0.5, 0.3333, 0.167], ["Si", 0.6667, 0.6667, 0.167], ["Si", 0.8333, 0.0, 0.167], ["Si", 0.6667, 0.1667, 0.167], ["Si", 0.8333, 0.5, 0.167], ["Si", 0.0, 0.8333, 0.167], ["Si", 0.0, 0.3333, 0.167], ["C", 1.0, 0.5, 0.1808], ["C", 0.1667, 0.8333, 0.1808], ["C", 0.0, 0.0, 0.1808], ["C", 0.1667, 0.3333, 0.1808], ["C", 0.3333, 0.6667, 0.1808], ["C", 0.3333, 0.1667, 0.1808], ["C", 0.5, 0.5, 0.1808], ["C", 0.6667, 0.8333, 0.1808], ["C", 0.5, 1.0, 0.1808], ["C", 0.6667, 0.3333, 0.1808], ["C", 0.8333, 0.6667, 0.1808], ["C", 0.8333, 0.1667, 0.1808], ["Si", 1.0, 0.5, 0.2226], ["Si", 0.1667, 0.8333, 0.2226], ["Si", 0.0, 0.0, 0.2226], ["Si", 0.1667, 0.3333, 0.2226], ["Si", 0.3333, 0.6667, 0.2226], ["Si", 0.3333, 0.1667, 0.2226], ["Si", 0.5, 0.5, 0.2226], ["Si", 0.6667, 0.8333, 0.2226], ["Si", 0.5, 1.0, 0.2226], ["Si", 0.6667, 0.3333, 0.2226], ["Si", 0.8333, 0.6667, 0.2226], ["Si", 0.8333, 0.1667, 0.2226], ["C", 0.1667, 0.6667, 0.2366], ["C", 0.3333, 0.0, 0.2366], ["C", 0.1667, 0.1667, 0.2366], ["C", 0.3333, 0.5, 0.2366], ["C", 0.5, 0.8333, 0.2366], ["C", 0.5, 0.3333, 0.2366], ["C", 0.6667, 0.6667, 0.2366], ["C", 0.8333, 0.0, 0.2366], ["C", 0.6667, 0.1667, 0.2366], ["C", 0.8333, 0.5, 0.2366], ["C", 0.0, 0.8333, 0.2366], ["C", 0.0, 0.3333, 0.2366], ["H", 0.1667, 0.6667, 0.2602], ["H", 0.3333, 0.0, 0.2602], ["H", 0.1667, 0.1667, 0.2602], ["H", 0.3333, 0.5, 0.2602], ["H", 0.5, 0.8333, 0.2602], ["H", 0.5, 0.3333, 0.2602], ["H", 0.6667, 0.6667, 0.2602], ["H", 0.8333, 0.0, 0.2602], ["H", 0.6667, 0.1667, 0.2602], ["H", 0.8333, 0.5, 0.2602], ["H", 0.0, 0.8333, 0.2602], ["H", 0.0, 0.3333, 0.2602], ["O", 0.3048, 0.6388, 0.6436], ["O", 0.0859, 0.2656, 0.8264], ["O", 0.8196, 0.1463, 0.6437], ["O", 0.9635, 0.0919, 0.7357], ["O", 0.899, 0.8178, 0.7362], ["Si", 0.5667, 0.785, 0.7705], ["O", 0.1961, 0.1803, 0.9157], ["O", 0.7557, 0.1585, 0.759], ["O", 0.6824, 0.3426, 0.965], ["O", 0.7243, 0.6201, 0.8315], ["O", 0.3694, 0.4308, 0.8099], ["O", 0.8098, 0.1911, 0.8174], ["O", 0.2598, 0.1609, 0.8253], ["O", 0.7934, 0.4285, 0.8118], ["O", 0.3369, 0.1872, 0.6437], ["O", 0.3663, 0.6415, 0.8481], ["Zr", 0.1795, 0.9359, 0.8128], ["Zr", 0.7606, 0.2801, 0.6739], ["Zr", 0.2415, 0.0296, 0.9313], ["O", 0.1087, 0.9892, 0.6944], ["O", 0.3074, 0.6348, 0.9658], ["O", 0.6281, 0.0879, 0.6965], ["O", 0.9968, 0.9803, 0.9613], ["Zr", 0.6101, 0.9369, 0.9337], ["O", 0.5609, 0.2624, 0.689], ["Zr", 0.3472, 0.8108, 0.8564], ["O", 0.0302, 0.8787, 0.8484], ["O", 0.8632, 0.0417, 0.8563], ["Si", 0.0224, 0.7592, 0.8755], ["O", 0.4792, 0.7344, 0.9232], ["Si", 0.8847, 0.2621, 0.9], ["O", 0.6956, 0.8711, 0.7469], ["O", 0.6882, 0.3318, 0.6388], ["O", 0.1737, 0.2345, 0.7738], ["O", 0.6353, 0.2575, 0.8504], ["O", 0.8588, 0.6653, 0.643], ["O", 0.2003, 0.7594, 0.8145], ["Si", 0.1785, 0.8994, 0.6776], ["O", 0.6891, 0.8578, 0.9642], ["O", 0.0278, 0.4142, 0.7853], ["O", 0.828, 0.6708, 0.9634], ["O", 0.6218, 0.7338, 0.7991], ["O", 0.9993, 0.0142, 0.6403], ["Si", 0.9298, 0.2023, 0.8416], ["Zr", 0.5996, 0.9108, 0.6712], ["O", 0.3943, 0.1025, 0.8988], ["O", 0.3621, 0.0019, 0.8392], ["O", 0.0545, 0.8811, 0.9065], ["O", 0.5451, 0.9157, 0.8779], ["Zr", 0.5086, 0.5843, 0.8366], ["O", 0.1545, 0.9567, 0.7643], ["O", 0.491, 0.5379, 0.9633], ["Zr", 0.4236, 0.3399, 0.6776], ["Zr", 0.4194, 0.1937, 0.8611], ["Zr", 0.9463, 0.2017, 0.7742], ["O", 0.9748, 0.483, 0.9649], ["O", 0.3403, 0.9633, 0.6912], ["Zr", 0.8752, 0.8151, 0.9315], ["O", 0.4803, 0.0482, 0.7417], ["O", 0.8361, 0.484, 0.689], ["O", 0.4367, 0.6493, 0.7537], ["Si", 0.397, 0.5908, 0.9428], ["O", 0.1628, 0.3149, 0.9651], ["O", 0.176, 0.8785, 0.642], ["O", 0.9022, 0.0196, 0.7975], ["O", 0.516, 0.4189, 0.8632], ["O", 0.4949, 0.4834, 0.6439], ["O", 0.1825, 0.7716, 0.8817], ["O", 0.1501, 0.3256, 0.6429], ["O", 0.966, 0.3047, 0.6866], ["Si", 0.2274, 0.2777, 0.8079], ["O", 0.0152, 0.6567, 0.7582], ["Si", 0.9338, 0.6067, 0.6661], ["O", 0.0, 0.5184, 0.6441], ["O", 0.9706, 0.6144, 0.8493], ["Si", 0.6985, 0.2568, 0.8171], ["Si", 0.836, 0.9252, 0.727], ["O", 0.2013, 0.2637, 0.6952], ["Zr", 0.0092, 0.5767, 0.799], ["O", 0.6728, 0.7959, 0.8552], ["Si", 0.4765, 0.1045, 0.7078], ["Zr", 0.7568, 0.4992, 0.8576], ["Zr", 0.003, 0.1327, 0.6731], ["Si", 0.8267, 0.3494, 0.9519], ["O", 0.3388, 0.1662, 0.9646], ["O", 0.7572, 0.8807, 0.9074], ["O", 0.8101, 0.9513, 0.6927], ["Zr", 0.8311, 0.8485, 0.8232], ["O", 0.9538, 0.7827, 0.7958], ["O", 0.4642, 0.5003, 0.7075], ["O", 0.5068, 0.9823, 0.6415], ["O", 0.1823, 0.862, 0.9624], ["O", 0.241, 0.5437, 0.7106], ["O", 0.8198, 0.1952, 0.9633], ["Si", 0.7102, 0.9353, 0.877], ["Zr", 0.1874, 0.1342, 0.7315], ["O", 0.5688, 0.1636, 0.7947], ["O", 0.0698, 0.7261, 0.6857], ["Si", 0.5861, 0.0676, 0.7677], ["O", 0.6637, 0.8247, 0.6405], ["O", 0.93, 0.3132, 0.8661], ["Zr", 0.1568, 0.482, 0.6717], ["O", 0.825, 0.359, 0.916], ["O", 0.5322, 0.9091, 0.7827], ["O", 0.3014, 0.4634, 0.9197], ["O", 0.4938, 0.7622, 0.7002], ["O", 0.8538, 0.6577, 0.8913], ["Si", 0.0012, 0.7994, 0.76], ["O", 0.0227, 0.2829, 0.9169], ["Si", 0.1731, 0.3043, 0.9294], ["O", 0.7509, 0.0982, 0.9012], ["O", 0.3773, 0.1838, 0.722], ["O", 0.5099, 0.994, 0.9633], ["Si", 0.4122, 0.6112, 0.718]]}, "structure_after_r2scan": {"lattice_angstrom": [[9.228, 5.328, 0.0], [-9.228, 5.328, 0.0], [0.0, 0.0, 45.242]], "sites_fractional": [["Si", 0.9974, 0.5017, 0.604], ["Si", 0.171, 0.843, 0.6063], ["Si", 0.0001, 0.0034, 0.6053], ["Si", 0.1658, 0.3341, 0.6064], ["Si", 0.331, 0.6646, 0.6068], ["Si", 0.3352, 0.1692, 0.6071], ["Si", 0.4998, 0.4956, 0.6079], ["Si", 0.6661, 0.8304, 0.6051], ["Si", 0.5018, 0.9971, 0.6056], ["Si", 0.6671, 0.3314, 0.6035], ["Si", 0.8381, 0.6684, 0.6061], ["Si", 0.8292, 0.1622, 0.6059], ["C", 0.1663, 0.6702, 0.5929], ["C", 0.337, 0.0034, 0.5923], ["C", 0.1681, 0.1692, 0.5923], ["C", 0.3337, 0.4994, 0.5931], ["C", 0.4977, 0.8288, 0.5917], ["C", 0.5004, 0.3331, 0.5918], ["C", 0.6679, 0.6634, 0.5933], ["C", 0.8322, 0.9991, 0.5915], ["C", 0.6666, 0.1641, 0.5911], ["C", 0.8337, 0.5019, 0.5909], ["C", 0.0017, 0.8364, 0.5923], ["C", 0.9981, 0.3332, 0.5928], ["Si", 0.167, 0.6679, 0.5504], ["Si", 0.3342, 0.001, 0.5505], ["Si", 0.1673, 0.1675, 0.5504], ["Si", 0.3337, 0.4997, 0.5508], ["Si", 0.4991, 0.832, 0.5502], ["Si", 0.4995, 0.3331, 0.5503], ["Si", 0.6667, 0.6653, 0.5507], ["Si", 0.8329, 1.0, 0.55], ["Si", 0.6664, 0.1655, 0.5498], ["Si", 0.8334, 0.5007, 0.5496], ["Si", 0.0002, 0.8339, 0.5503], ["Si", 0.9994, 0.3329, 0.5503], ["C", 0.1667, 0.5, 0.5363], ["C", 0.3333, 0.8333, 0.5363], ["C", 0.1667, 1.0, 0.5363], ["C", 0.3333, 0.3333, 0.5363], ["C", 0.5, 0.6667, 0.5363], ["C", 0.5, 0.1667, 0.5363], ["C", 0.6667, 0.5, 0.5363], ["C", 0.8333, 0.8333, 0.5363], ["C", 0.6667, 1.0, 0.5363], ["C", 0.8333, 0.3333, 0.5363], ["C", 0.0, 0.6667, 0.5363], ["C", 0.0, 0.1667, 0.5363], ["Si", 0.1667, 0.5, 0.4944], ["Si", 0.3333, 0.8333, 0.4944], ["Si", 0.1667, 1.0, 0.4944], ["Si", 0.3333, 0.3333, 0.4944], ["Si", 0.5, 0.6667, 0.4944], ["Si", 0.5, 0.1667, 0.4944], ["Si", 0.6667, 0.5, 0.4944], ["Si", 0.8333, 0.8333, 0.4944], ["Si", 0.6667, 1.0, 0.4944], ["Si", 0.8333, 0.3333, 0.4944], ["Si", 0.0, 0.6667, 0.4944], ["Si", 0.0, 0.1667, 0.4944], ["C", 0.1667, 0.6667, 0.4805], ["C", 0.3333, 0.0, 0.4805], ["C", 0.1667, 0.1667, 0.4805], ["C", 0.3333, 0.5, 0.4805], ["C", 0.5, 0.8333, 0.4805], ["C", 0.5, 0.3333, 0.4805], ["C", 0.6667, 0.6667, 0.4805], ["C", 0.8333, 0.0, 0.4805], ["C", 0.6667, 0.1667, 0.4805], ["C", 0.8333, 0.5, 0.4805], ["C", 0.0, 0.8333, 0.4805], ["C", 0.0, 0.3333, 0.4805], ["Si", 0.1667, 0.6667, 0.4388], ["Si", 0.3333, 0.0, 0.4388], ["Si", 0.1667, 0.1667, 0.4388], ["Si", 0.3333, 0.5, 0.4388], ["Si", 0.5, 0.8333, 0.4388], ["Si", 0.5, 0.3333, 0.4388], ["Si", 0.6667, 0.6667, 0.4388], ["Si", 0.8333, 0.0, 0.4388], ["Si", 0.6667, 0.1667, 0.4388], ["Si", 0.8333, 0.5, 0.4388], ["Si", 0.0, 0.8333, 0.4388], ["Si", 0.0, 0.3333, 0.4388], ["C", 1.0, 0.5, 0.425], ["C", 0.1667, 0.8333, 0.425], ["C", 0.0, 0.0, 0.425], ["C", 0.1667, 0.3333, 0.425], ["C", 0.3333, 0.6667, 0.425], ["C", 0.3333, 0.1667, 0.425], ["C", 0.5, 0.5, 0.425], ["C", 0.6667, 0.8333, 0.425], ["C", 0.5, 1.0, 0.425], ["C", 0.6667, 0.3333, 0.425], ["C", 0.8333, 0.6667, 0.425], ["C", 0.8333, 0.1667, 0.425], ["Si", 1.0, 0.5, 0.3831], ["Si", 0.1667, 0.8333, 0.3831], ["Si", 0.0, 0.0, 0.3831], ["Si", 0.1667, 0.3333, 0.3831], ["Si", 0.3333, 0.6667, 0.3831], ["Si", 0.3333, 0.1667, 0.3831], ["Si", 0.5, 0.5, 0.3831], ["Si", 0.6667, 0.8333, 0.3831], ["Si", 0.5, 1.0, 0.3831], ["Si", 0.6667, 0.3333, 0.3831], ["Si", 0.8333, 0.6667, 0.3831], ["Si", 0.8333, 0.1667, 0.3831], ["C", 0.1667, 0.6667, 0.3692], ["C", 0.3333, 0.0, 0.3692], ["C", 0.1667, 0.1667, 0.3692], ["C", 0.3333, 0.5, 0.3692], ["C", 0.5, 0.8333, 0.3692], ["C", 0.5, 0.3333, 0.3692], ["C", 0.6667, 0.6667, 0.3692], ["C", 0.8333, 0.0, 0.3692], ["C", 0.6667, 0.1667, 0.3692], ["C", 0.8333, 0.5, 0.3692], ["C", 0.0, 0.8333, 0.3692], ["C", 0.0, 0.3333, 0.3692], ["H", 0.1667, 0.6667, 0.3455], ["H", 0.3333, 0.0, 0.3455], ["H", 0.1667, 0.1667, 0.3455], ["H", 0.3333, 0.5, 0.3455], ["H", 0.5, 0.8333, 0.3455], ["H", 0.5, 0.3333, 0.3455], ["H", 0.6667, 0.6667, 0.3455], ["H", 0.8333, 0.0, 0.3455], ["H", 0.6667, 0.1667, 0.3455], ["H", 0.8333, 0.5, 0.3455], ["H", 0.0, 0.8333, 0.3455], ["H", 0.0, 0.3333, 0.3455], ["Si", 0.9983, 0.5002, 0.0008], ["Si", 0.1686, 0.8376, 0.9982], ["Si", 0.0004, 0.9965, 0.9982], ["Si", 0.1652, 0.3281, 0.0007], ["Si", 0.3268, 0.6607, 0.001], ["Si", 0.3349, 0.1669, 0.0001], ["Si", 0.4979, 0.5072, 0.9992], ["Si", 0.6695, 0.836, 0.0005], ["Si", 0.4987, 0.998, 0.9996], ["Si", 0.6648, 0.3349, 0.001], ["Si", 0.8325, 0.6658, 0.9998], ["Si", 0.8313, 0.1702, 0.0002], ["C", 0.1643, 0.6683, 0.0131], ["C", 0.335, 0.0004, 0.0138], ["C", 0.1653, 0.1623, 0.0136], ["C", 0.3299, 0.4967, 0.0146], ["C", 0.4983, 0.8304, 0.0132], ["C", 0.4997, 0.3385, 0.0126], ["C", 0.667, 0.6683, 0.0136], ["C", 0.8362, 0.0043, 0.0127], ["C", 0.6638, 0.1662, 0.0141], ["C", 0.8322, 0.5004, 0.0145], ["C", 0.9997, 0.8323, 0.0133], ["C", 0.0002, 0.3335, 0.0138], ["Si", 0.1658, 0.6672, 0.0553], ["Si", 0.3335, 0.9997, 0.0554], ["Si", 0.1659, 0.165, 0.0554], ["Si", 0.3328, 0.499, 0.0559], ["Si", 0.4996, 0.8327, 0.0554], ["Si", 0.4999, 0.3346, 0.0552], ["Si", 0.6666, 0.6667, 0.0555], ["Si", 0.8346, 0.0012, 0.0552], ["Si", 0.6658, 0.1662, 0.0557], ["Si", 0.8332, 0.5005, 0.0559], ["Si", 0.0002, 0.8333, 0.0551], ["Si", 1.0, 0.3331, 0.0557], ["C", 0.1667, 0.5, 0.0694], ["C", 0.3333, 0.8333, 0.0694], ["C", 0.1667, 1.0, 0.0694], ["C", 0.3333, 0.3333, 0.0694], ["C", 0.5, 0.6667, 0.0694], ["C", 0.5, 0.1667, 0.0694], ["C", 0.6667, 0.5, 0.0694], ["C", 0.8333, 0.8333, 0.0694], ["C", 0.6667, 1.0, 0.0694], ["C", 0.8333, 0.3333, 0.0694], ["C", 0.0, 0.6667, 0.0694], ["C", 0.0, 0.1667, 0.0694], ["Si", 0.1667, 0.5, 0.1113], ["Si", 0.3333, 0.8333, 0.1113], ["Si", 0.1667, 1.0, 0.1113], ["Si", 0.3333, 0.3333, 0.1113], ["Si", 0.5, 0.6667, 0.1113], ["Si", 0.5, 0.1667, 0.1113], ["Si", 0.6667, 0.5, 0.1113], ["Si", 0.8333, 0.8333, 0.1113], ["Si", 0.6667, 1.0, 0.1113], ["Si", 0.8333, 0.3333, 0.1113], ["Si", 0.0, 0.6667, 0.1113], ["Si", 0.0, 0.1667, 0.1113], ["C", 0.1667, 0.6667, 0.1252], ["C", 0.3333, 0.0, 0.1252], ["C", 0.1667, 0.1667, 0.1252], ["C", 0.3333, 0.5, 0.1252], ["C", 0.5, 0.8333, 0.1252], ["C", 0.5, 0.3333, 0.1252], ["C", 0.6667, 0.6667, 0.1252], ["C", 0.8333, 0.0, 0.1252], ["C", 0.6667, 0.1667, 0.1252], ["C", 0.8333, 0.5, 0.1252], ["C", 0.0, 0.8333, 0.1252], ["C", 0.0, 0.3333, 0.1252], ["Si", 0.1667, 0.6667, 0.167], ["Si", 0.3333, 0.0, 0.167], ["Si", 0.1667, 0.1667, 0.167], ["Si", 0.3333, 0.5, 0.167], ["Si", 0.5, 0.8333, 0.167], ["Si", 0.5, 0.3333, 0.167], ["Si", 0.6667, 0.6667, 0.167], ["Si", 0.8333, 0.0, 0.167], ["Si", 0.6667, 0.1667, 0.167], ["Si", 0.8333, 0.5, 0.167], ["Si", 0.0, 0.8333, 0.167], ["Si", 0.0, 0.3333, 0.167], ["C", 1.0, 0.5, 0.1808], ["C", 0.1667, 0.8333, 0.1808], ["C", 0.0, 0.0, 0.1808], ["C", 0.1667, 0.3333, 0.1808], ["C", 0.3333, 0.6667, 0.1808], ["C", 0.3333, 0.1667, 0.1808], ["C", 0.5, 0.5, 0.1808], ["C", 0.6667, 0.8333, 0.1808], ["C", 0.5, 1.0, 0.1808], ["C", 0.6667, 0.3333, 0.1808], ["C", 0.8333, 0.6667, 0.1808], ["C", 0.8333, 0.1667, 0.1808], ["Si", 1.0, 0.5, 0.2226], ["Si", 0.1667, 0.8333, 0.2226], ["Si", 0.0, 0.0, 0.2226], ["Si", 0.1667, 0.3333, 0.2226], ["Si", 0.3333, 0.6667, 0.2226], ["Si", 0.3333, 0.1667, 0.2226], ["Si", 0.5, 0.5, 0.2226], ["Si", 0.6667, 0.8333, 0.2226], ["Si", 0.5, 1.0, 0.2226], ["Si", 0.6667, 0.3333, 0.2226], ["Si", 0.8333, 0.6667, 0.2226], ["Si", 0.8333, 0.1667, 0.2226], ["C", 0.1667, 0.6667, 0.2366], ["C", 0.3333, 0.0, 0.2366], ["C", 0.1667, 0.1667, 0.2366], ["C", 0.3333, 0.5, 0.2366], ["C", 0.5, 0.8333, 0.2366], ["C", 0.5, 0.3333, 0.2366], ["C", 0.6667, 0.6667, 0.2366], ["C", 0.8333, 0.0, 0.2366], ["C", 0.6667, 0.1667, 0.2366], ["C", 0.8333, 0.5, 0.2366], ["C", 0.0, 0.8333, 0.2366], ["C", 0.0, 0.3333, 0.2366], ["H", 0.1667, 0.6667, 0.2602], ["H", 0.3333, 0.0, 0.2602], ["H", 0.1667, 0.1667, 0.2602], ["H", 0.3333, 0.5, 0.2602], ["H", 0.5, 0.8333, 0.2602], ["H", 0.5, 0.3333, 0.2602], ["H", 0.6667, 0.6667, 0.2602], ["H", 0.8333, 0.0, 0.2602], ["H", 0.6667, 0.1667, 0.2602], ["H", 0.8333, 0.5, 0.2602], ["H", 0.0, 0.8333, 0.2602], ["H", 0.0, 0.3333, 0.2602], ["O", 0.3092, 0.6487, 0.6432], ["O", 0.0814, 0.2458, 0.8255], ["O", 0.8252, 0.1544, 0.6431], ["O", 0.9643, 0.0799, 0.736], ["O", 0.8978, 0.8077, 0.7365], ["Si", 0.5667, 0.7711, 0.7705], ["O", 0.1994, 0.1768, 0.9156], ["O", 0.7589, 0.1424, 0.7593], ["O", 0.6825, 0.3398, 0.9645], ["O", 0.7213, 0.6035, 0.8313], ["O", 0.3652, 0.418, 0.8098], ["O", 0.8081, 0.1752, 0.8178], ["O", 0.2611, 0.1479, 0.8252], ["O", 0.7946, 0.4142, 0.8125], ["O", 0.3367, 0.1799, 0.643], ["O", 0.3673, 0.6311, 0.8474], ["Zr", 0.1783, 0.923, 0.8129], ["Zr", 0.759, 0.2793, 0.6732], ["Zr", 0.2413, 0.0241, 0.9323], ["O", 0.1184, 0.9479, 0.6978], ["O", 0.3076, 0.634, 0.9654], ["O", 0.6377, 0.0852, 0.6965], ["O", 0.9976, 0.9784, 0.9612], ["Zr", 0.611, 0.9337, 0.9343], ["O", 0.5576, 0.2501, 0.6886], ["Zr", 0.3449, 0.7976, 0.8563], ["O", 0.0301, 0.866, 0.8485], ["O", 0.8605, 0.0258, 0.8562], ["Si", 0.0222, 0.7488, 0.876], ["O", 0.4784, 0.7324, 0.9226], ["Si", 0.885, 0.2525, 0.9002], ["O", 0.6933, 0.8572, 0.7465], ["O", 0.6835, 0.332, 0.6387], ["O", 0.1728, 0.2154, 0.7738], ["O", 0.6334, 0.2422, 0.8506], ["O", 0.8654, 0.6695, 0.6428], ["O", 0.2002, 0.7472, 0.8146], ["Si", 0.1921, 0.8763, 0.6778], ["O", 0.6887, 0.8534, 0.9642], ["O", 0.0286, 0.401, 0.786], ["O", 0.8284, 0.6659, 0.9635], ["O", 0.6205, 0.7184, 0.799], ["O", 0.0019, 0.0208, 0.641], ["Si", 0.9283, 0.187, 0.8418], ["Zr", 0.5918, 0.9014, 0.6714], ["O", 0.3914, 0.0851, 0.8992], ["O", 0.3613, 0.9891, 0.8391], ["O", 0.0541, 0.8725, 0.9067], ["O", 0.5482, 0.9093, 0.8755], ["Zr", 0.5066, 0.5682, 0.8368], ["O", 0.153, 0.9371, 0.765], ["O", 0.4911, 0.5368, 0.9631], ["Zr", 0.4188, 0.3269, 0.6765], ["Zr", 0.4179, 0.1785, 0.8617], ["Zr", 0.9492, 0.1867, 0.7749], ["O", 0.9739, 0.4792, 0.9645], ["O", 0.3571, 0.9438, 0.69], ["Zr", 0.8768, 0.811, 0.9323], ["O", 0.4862, 0.0331, 0.7413], ["O", 0.8294, 0.4842, 0.688], ["O", 0.4362, 0.6362, 0.7536], ["Si", 0.3971, 0.5893, 0.9427], ["O", 0.1628, 0.3115, 0.9649], ["O", 0.1798, 0.8718, 0.6421], ["O", 0.8969, 0.0005, 0.7973], ["O", 0.5135, 0.4034, 0.8629], ["O", 0.4911, 0.4772, 0.6439], ["O", 0.1806, 0.7579, 0.8818], ["O", 0.1514, 0.3378, 0.6435], ["O", 0.9689, 0.3151, 0.6865], ["Si", 0.2271, 0.2624, 0.8076], ["O", 0.0083, 0.6398, 0.7585], ["Si", 0.9325, 0.599, 0.6644], ["O", 0.9887, 0.507, 0.642], ["O", 0.9696, 0.6021, 0.8493], ["Si", 0.6984, 0.2426, 0.8176], ["Si", 0.8348, 0.9161, 0.7267], ["O", 0.1916, 0.228, 0.6939], ["Zr", 0.0094, 0.5627, 0.7995], ["O", 0.671, 0.7781, 0.8559], ["Si", 0.4815, 0.0929, 0.7079], ["Zr", 0.7566, 0.4864, 0.8581], ["Zr", 0.9944, 0.142, 0.6724], ["Si", 0.8262, 0.3449, 0.9517], ["O", 0.3403, 0.1643, 0.9645], ["O", 0.7548, 0.869, 0.9076], ["O", 0.8116, 0.9478, 0.6927], ["Zr", 0.8279, 0.8322, 0.8235], ["O", 0.9504, 0.7684, 0.7961], ["O", 0.4577, 0.4797, 0.7081], ["O", 0.5135, 0.9858, 0.6411], ["O", 0.1797, 0.8569, 0.9625], ["O", 0.2416, 0.531, 0.7101], ["O", 0.8194, 0.1914, 0.9631], ["Si", 0.7079, 0.9199, 0.8769], ["Zr", 0.1825, 0.1045, 0.7302], ["O", 0.572, 0.1522, 0.7943], ["O", 0.09, 0.6949, 0.6823], ["Si", 0.5895, 0.054, 0.768], ["O", 0.665, 0.8263, 0.6407], ["O", 0.9301, 0.2997, 0.8659], ["Zr", 0.1565, 0.5015, 0.6712], ["O", 0.8253, 0.3506, 0.9156], ["O", 0.533, 0.8952, 0.7831], ["O", 0.3021, 0.4605, 0.9197], ["O", 0.4957, 0.7454, 0.6997], ["O", 0.8539, 0.6467, 0.891], ["Si", 0.9965, 0.784, 0.7604], ["O", 0.0249, 0.2768, 0.9166], ["Si", 0.1755, 0.3004, 0.9296], ["O", 0.7521, 0.0885, 0.9014], ["O", 0.376, 0.1617, 0.7222], ["O", 0.508, 0.99, 0.9631], ["Si", 0.4117, 0.5958, 0.7181]]}, "definitions": "The barrier for holes is the channel's valence edge less the insulator's, and that for electrons is the insulator's conduction edge less the channel's. By our own rule, the glass's valence edge passes over one filled level for every 20 anions, which in oxides usually puts it 0.2 to 0.7 eV under the highest, and with nitrogen can put it further. Its conduction edge passes over up to as many empty levels that are spread over fewer than ten atoms.", "run_times": ["r²SCAN and HSE06 on the channel's crystal (8 atoms): 8 s on 16 vCPUs (Intel Xeon).", "melt, quench and vibrations of the glass with PET-MAD, 6 runs (108 atoms): 3,154 to 3,234 s each on 4 vCPUs (AMD EPYC).", "r²SCAN relaxation of the glass in the DFT code, 6 runs (108 atoms): 109 to 678 s each on 16 vCPUs (AMD EPYC, Intel Xeon).", "levels of the glass in the DFT code, once with HSE06 and twice with dielectric-dependent PBE0, 6 runs (108 atoms): 219 to 726 s each on 16 vCPUs (AMD EPYC, Intel Xeon).", "melt and quench of the insulator on the channel with PET-MAD, 10 runs (282 atoms): 818 to 1,541 s each on 16 vCPUs (AMD EPYC, Intel Xeon).", "r²SCAN relaxation of the stack in the DFT code, 10 runs (378 atoms): 175 to 393 s each on 16 vCPUs (AMD EPYC, Intel Xeon)."]}